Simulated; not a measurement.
{"material": "amorphous Mo₅₄B₃₀Ti₁₀W₆", "nominal_atomic_percent": {"B": 30.0, "Mo": 54.0, "Ti": 10.0, "W": 6.0}, "how_its_cells_were_made": "The learned potential PET-MAD-S 1.6 cooled 6 melts of about 100 atoms (starting temperature 3900 to 4200 K) at 110 to 120 K/ps, with its pressure corrected to DFT's, to 45% of their starting temperature, and then to 300 K in a few ps. VASP, in r²SCAN at one k-point, without spin, then relaxed each glass's atoms and volume at 0 K. So fast a quench leaves more disorder than a real glass has, and the composition may really crystallise or unmix.", "cell": "Number 2 of 6. One cell's values scatter about the glass's.", "atoms_in_the_cell": {"B": 30, "Mo": 54, "Ti": 10, "W": 6}, "structure": {"method": "A learned potential's quench, relaxed in r²SCAN by VASP.", "cubic_cell_side_angstrom": 10.938, "positions_angstrom": {"B": [[7.72, 0.81, 0.42], [5.03, 9.93, 10.83], [6.1, 4.7, 9.96], [0.9, 9.92, 10.73], [2.42, 5.6, 0.08], [7.75, 10.83, 7.71], [0.19, 6.31, 5.98], [4.6, 2.88, 6.4], [5.78, 5.22, 3.58], [0.33, 1.65, 5.58], [3.65, 6.94, 5.84], [1.52, 3.79, 3.79], [3.95, 8.65, 9.92], [10.36, 3.73, 3.12], [10.81, 7.66, 2.58], [6.44, 4.85, 2.07], [4.14, 9.38, 2.83], [4.55, 10.15, 9.09], [4.68, 3.77, 10.51], [7.89, 4.4, 1.32], [7.68, 8.18, 4.97], [6.16, 8.82, 5.75], [8.4, 7.56, 1.25], [2.02, 1.52, 9.38], [9.76, 0.33, 2.9], [3.51, 0.22, 5.8], [2.64, 8.66, 2.82], [9.41, 10.15, 7.35], [2.41, 5.11, 3.04], [10.23, 3.78, 8.22]], "Mo": [[2.37, 10.16, 8.97], [4.19, 4.94, 1.54], [9.62, 1.45, 7.03], [3.98, 5.06, 7.16], [1.11, 4.09, 1.46], [8.48, 4.48, 9.97], [8.53, 1.97, 9.5], [6.73, 6.19, 0.38], [3.89, 9.06, 5.15], [8.27, 3.84, 7.19], [9.76, 6.04, 7.79], [0.12, 5.66, 10.18], [4.11, 4.05, 4.4], [7.25, 9.36, 0.82], [9.92, 0.24, 0.72], [8.61, 7.24, 9.92], [7.06, 6.97, 2.92], [6.34, 0.46, 9.59], [6.34, 4.06, 5.66], [1.32, 5.06, 7.88], [5.65, 3.24, 8.52], [9.97, 8.37, 5.95], [6.76, 1.66, 6.81], [6.25, 2.85, 3.06], [4.28, 5.96, 9.63], [1.62, 1.07, 0.58], [5.45, 10.37, 7.09], [10.63, 8.61, 8.55], [9.01, 2.1, 4.44], [3.76, 1.34, 7.77], [6.8, 5.88, 8.09], [8.57, 10.01, 9.59], [10.93, 0.3, 9.09], [10.6, 10.63, 4.82], [6.16, 8.46, 9.56], [5.15, 0.2, 1.75], [2.59, 3.66, 10.01], [6.47, 2.87, 0.49], [1.49, 10.56, 6.51], [0.64, 9.77, 2.28], [2.48, 2.25, 5.31], [1.21, 2.52, 7.6], [5.15, 1.23, 4.72], [2.65, 10.89, 3.65], [7.59, 0.49, 2.7], [5.88, 6.63, 5.46], [2.13, 5.41, 5.36], [3.86, 6.85, 3.53], [0.15, 5.79, 3.72], [1.19, 8.22, 4.5], [2.93, 9.75, 0.84], [6.15, 9.22, 3.56], [8.27, 4.49, 3.66], [9.04, 8.81, 3.13]], "Ti": [[1.98, 7.66, 10.03], [4.63, 7.82, 1.06], [1.79, 7.69, 7.15], [8.68, 6.17, 5.47], [4.61, 7.95, 7.65], [3.33, 2.49, 2.4], [0.59, 1.75, 3.19], [10.69, 3.88, 5.63], [4.05, 1.35, 10.51], [10.32, 8.38, 0.46]], "W": [[1.69, 6.91, 1.7], [7.86, 10.43, 5.46], [9.66, 5.76, 1.49], [0.06, 2.75, 10.06], [9.19, 2.63, 1.5], [7.72, 8.38, 7.35]]}}, "density": {"method": "The volume that VASP's r²SCAN gave after the learned potential's quench.", "known_error": "Against 31 measured amorphous metals it was 3% high on average, and its root-mean-square error in a change was 9%.", "g_per_cm3": 8.99}, "resistivity": {"method": "Calculated by the Kubo–Greenwood formula, in r²SCAN without spin, by our plane-wave PAW DFT code, at 500 eV on a shifted 3×3×3 mesh. The formula's delta function is broadened to a half-width of 0.1 eV at 1/e of its height. The conductivity is averaged over the axes. The structure is VASP's relaxed one, with no thermal motion, so the temperature enters only by the Fermi function. Spin–orbit coupling, localisation beyond the cell, and a real sample's impurities, voids and surfaces are left out.", "known_error": "It narrowly missed our bar on 93 measured amorphous metals with under 40% of Mn, Fe and Co. It was about 10% low on average, and the root-mean-square error of the logarithm was 26% (32% among films), against 53% for one constant. By a split made afterwards, the 71 that are based on transition metals give 21% against 28%, with 83% of clearly different pairs in the right order, where our bar is 85%. All ten that measure over 300 µΩ cm came out at 0.4 to 0.7 of that. Only one of the 93 held nitrogen, and none was a boride or phosphide of an early transition metal.", "cautions": ["Some of these results are doubtful; see the notes after them."], "at_300_k_microohm_cm": 151.0, "at_other_broadenings_microohm_cm": {"0.05 eV": 168.0, "0.2 eV": 145.0, "0.4 eV": 142.0}, "notes_on_the_results": {"cautions": ["In this cell, the program found no broadening at which the conductivity is level at 300 K.", "Among the checked alloys that were calculated at 100 to 200 µΩ cm, one constant did as well as this method (22%), so a small difference from another such alloy may not be real."]}}, "density_of_states": {"method": "Our sums over the same levels, in r²SCAN without spin, by our plane-wave PAW DFT code, each broadened by exp(−x²/s²) with s = 0.15 eV, and counting both spins.", "known_error": "It wasn't checked against measurements. A measured Sommerfeld coefficient is larger than the bare one, by the electrons' coupling to vibrations and spins.", "at_the_fermi_level_per_ev_and_atom": 0.55}, "run_times": ["r²SCAN ground state and Kubo–Greenwood sums in our DFT code (100 atoms): 169 s on 16 vCPUs (AMD EPYC)."]}